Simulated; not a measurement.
{"formula": "Na3Np2VSe6", "space_group": "C2/m", "property": "a calculation that gave no result", "of": {"calculation": "relaxation and ground state"}, "method": {"name": "r²SCAN", "program": "dft"}, "structure": {"left_out_as_possibly_compressed": true, "relaxed_in": null, "starting_structure": "a calculated one from the Alexandria database"}, "notes_on_the_results": {"notes": ["It was stopped before it finished."]}, "run_times": {"relaxation_and_ground_state": ["The learned potential PET-OMat, first guess at the structure, which DFT may not use (12 atoms): 11 s on 4 vCPUs (AMD EPYC).", "r²SCAN single point (12 atoms, 40 k-points, spin-polarised): 84 s on 4 vCPUs (Intel Xeon).", "r²SCAN single point, 20 runs (spin-polarised): from 21 s (12 atoms, 180 k-points, light settings) to 40 min (48 atoms, 48 k-points, light settings) on 16 vCPUs, summing to 71 min.", "r²SCAN single point, 4 runs (spin-polarised): from 18 min (24 atoms, 90 k-points, light settings) to 4.8 h (48 atoms, 80 k-points) on 32 vCPUs (Intel Xeon), summing to 8.5 h.", "r²SCAN relaxation, 3 runs (spin-polarised): from 2.5 min (12 atoms, 180 k-points, 6 steps) to 3.0 h (48 atoms, 80 k-points, 5 steps) on 16 vCPUs, summing to 3.3 h.", "r²SCAN relaxation, 2 runs (spin-polarised, 6 steps): 38 min (24 atoms, 32 k-points) and 1.7 h (48 atoms, 16 k-points) on 32 vCPUs (Intel Xeon).", "r²SCAN single point, with its SCF unconverged, 5 runs (spin-polarised): from 16 min (24 atoms, 160 k-points) to 4.0 h (48 atoms, 80 k-points) on 16 vCPUs (Intel Xeon), summing to 8.5 h.", "r²SCAN relaxation, with its SCF unconverged, 4 runs (spin-polarised): from 7.8 min (24 atoms, 32 k-points) to 58 min (48 atoms, 80 k-points) on 16 vCPUs (Intel Xeon), summing to 1.7 h.", "r²SCAN relaxation, out of memory (48 atoms, 80 k-points, spin-polarised): 5 s on 32 vCPUs (Intel Xeon).", "r²SCAN relaxation, unfinished (48 atoms, 16 k-points, spin-polarised): 5.0 h on 32 vCPUs (Intel Xeon).", "r²SCAN single point, out of memory (48 atoms, 80 k-points, spin-polarised): 3 s on 32 vCPUs (Intel Xeon).", "r²SCAN single point with band energies, with its SCF unconverged (48 atoms, 80 k-points, bands at 81 k-points, spin-polarised): 3.4 h on 16 vCPUs (Intel Xeon).", "r²SCAN single point with band energies (48 atoms, 80 k-points, bands at 81 k-points, spin-polarised): 3.0 h on 16 vCPUs (Intel Xeon).", "Together these used 845 vCPU-hours."]}}